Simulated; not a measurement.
{"formula": "NbMnSn4", "space_group": "P6_222", "property": "electric field gradients and quadrupole couplings", "method": {"name": "r²SCAN", "program": "dft", "known_error": "In our tests on 74 crystals, none a known magnet or with a U, 83 quadrupole couplings lay typically 10% from the measured ones, but small ones can be far off, and in four salts with nearly degenerate d orbitals Fe's Mössbauer splittings were mostly 1.6 to 3 times too large."}, "notes": ["The gradients are for atoms at rest. Vzz is the tensor's principal value of largest size. A coupling is the size of eQVzz/h, for the isotope's tabulated quadrupole moment Q (Stone, IAEA, INDC(NDS)-0833, 2021). A site's number counts its element's sites in the structure's order.", "Spin–orbit coupling is left out, which can move the gradients at and beside Sn. In our tests it moved some heavy elements' by next to nothing, and Bi's in Bi₂Se₃ by over half.", "The gradients are those of the magnetic state, whose order, uneven filling of the orbitals or slight distortion can give a site a gradient or an asymmetry that the structure's symmetry forbids. Where it makes a site's atoms differ, the largest is given. An NQR line leaves out the hyperfine field of that order, which would split it.", "The remaining notes are on the crystal's structure and ground state.", "r²SCAN puts grey tin, the reference for Sn, about 0.1 eV per atom too far below white tin, the metal (against the real difference in Mehl et al., arXiv:2010.07168). So a metal's formation energy can be about 0.1 eV too high for each Sn atom, as our fit to measured intermetallics also finds, with a wide scatter. That changes its energy above the hull only where elemental Sn is a competing phase.", "A non-collinear magnetic order, of which none was calculated, may be lower.", "r²SCAN can give a metal moments that are too large, or that the real one lacks, and can choose the wrong order."], "caution": "Some of these results are doubtful; see the notes after them.", "values": {"sites": {"Nb": {"Vzz_1e21_V_per_m2": -4.82, "asymmetry": 0.63, "Vzz_axis": "at right angles to c (towards a neighbouring Mn)", "isotope": "93Nb", "quadrupole_coupling_size_MHz": 37.3, "highest_NQR_line_MHz": 6.02}, "Mn": {"Vzz_1e21_V_per_m2": -6.46, "asymmetry": 0.09, "isotope": "55Mn", "quadrupole_coupling_size_MHz": 51.6, "highest_NQR_line_MHz": 15.4}, "Sn1": {"Vzz_1e21_V_per_m2": -23.4, "asymmetry": 0.2}, "Sn2": {"Vzz_1e21_V_per_m2": -30.9, "asymmetry": 0.36}}}, "structure": {"cell": {"a": 5.7, "c": 14.068}, "sites": [["Nb", "3c", 0.5, 0, 0], ["Mn", "3a", 0, 0, 0], ["Sn", "6f", 0.5, 0, 0.388], ["Sn", "6j", 0.1704, 0.3408, 0.5]], "relaxed_in": "r²SCAN", "starting_structure": "a guess, made by putting other elements into another crystal's structure, and relaxing or resizing it with learned potentials"}, "ground_state": {"method": "r²SCAN", "program": "dft", "energy_above_hull_meV_per_atom": 16, "magnetic_order": "ferromagnetic"}, "notes_on_the_results": {"notes": ["By Löwdin's projections, Nb's d orbitals hold 4.67 electrons, and dxy + dx²−y² − (dxz + dyz)/2 − dz² is −0.13, with z along the axis of Vzz. These counts move charge from anions to cations, so they compare only between sites with like neighbours, and to about 0.03 electron. A positive imbalance makes Vzz more positive, but uneven p orbitals, which aren't counted, often outweigh it.", "At Mn, Sn1 and Sn2, a coarser mesh of k-points may change the gradient by up to a quarter, or by 0.04 × 10²¹ V/m² where it is small."]}, "run_times": {"this_property": ["r²SCAN single point with electric field gradients, 2 runs (18 atoms, spin-polarised): 88 s (324 k-points) and 2.1 min (605 k-points) on 16 vCPUs (AMD EPYC).", "r²SCAN single point (18 atoms, 324 k-points, spin-polarised): 1.7 min on 16 vCPUs (AMD EPYC).", "Together these used 85 vCPU-minutes."]}}